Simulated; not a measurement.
{"formula": "V2Ru5Si", "space_group": "Pbam", "property": "relaxed structure and formation energy", "method": {"name": "r²SCAN", "program": "dft", "known_error": "On alloys and other crystals with few anions or none in our tests, it missed measured formation enthalpies by 0.05 eV per atom and volumes by 1.5% on average. Its competing phases and elements may have used any of our builds. Put on one zero, their energies agreed within 0.13 meV per atom in nine of ten, but about one magnetic run in fifty ended in another state."}, "notes": ["A learned potential took the relaxation's first steps, and DFT finished it. No distortion of lower symmetry was looked for, except any that an order of spins or orbitals brings, so the crystal may be unstable against one.", "The hull is built from a list of measured and predicted phases of these elements, in the same method. Most of those were relaxed by a learned potential and then loosely by DFT, which in a few left the potential's cell as it was.", "In our tests the cohesive energies of 22 transition metals missed by 0.4 eV per atom on average, and a compound carries its elements' errors in proportion.", "The states at the Fermi level are averaged over about 0.1 eV.", "A label such as Ru1 counts that element's sites, in the structure's order.", "The formation energy is relative to bcc V, hcp Ru and diamond Si.", "Our list of phases has no other structure of this formula, so none was compared."], "structure": {"cell": {"a": 5.2, "b": 10.006, "c": 4.042}, "sites": [["V", "4g", 0.1498, 0.138, 0], ["Ru", "2b", 0, 0, 0.5], ["Ru", "4g", 0.1732, 0.3904, 0], ["Ru", "4h", 0.1238, 0.7339, 0.5], ["Si", "2d", 0, 0.5, 0.5]], "relaxed_in": "r²SCAN", "before_relaxation": {"source": "a calculated one from the Alexandria database", "space_group": "Pbam", "cell": {"a": 5.256, "b": 10.09, "c": 4.068}, "sites": [["V", "4g", 0.1466, 0.1399, 0], ["Ru", "2b", 0, 0, 0.5], ["Ru", "4g", 0.1735, 0.3911, 0], ["Ru", "4h", 0.121, 0.7348, 0.5], ["Si", "2d", 0, 0.5, 0.5]]}}, "values": {"formation_energy_eV_per_atom": -0.426, "energy_above_hull_meV_per_atom": 0, "cohesive_energy_eV_per_atom": 6.11, "band_gap_eV": 0.0, "states_at_fermi_level_per_eV_per_atom": 0.52, "unenhanced_sommerfeld_coefficient_mJ_per_K2_per_mol_of_atoms": 1.23, "density_g_per_cm3": 10.03, "volume_Å3_per_atom": 13.14, "magnetic_order": "none", "dimensions_of_bonding": 3, "is_polar": false, "nearest_neighbours_Å": {"Ru–Si": 2.43, "V–Ru": 2.49}, "neighbours": {"V": "10 Ru at 2.49 to 2.78 Å, 2 Si at 3.05 Å and 1 V at 3.17 Å", "Ru1": "4 V at 2.57 Å, 2 Si at 2.60 Å and 8 Ru (2 at 2.74, 4 at 2.86 and 2 at 3.05 Å)", "Ru2": "2 Si at 2.47 Å, 4 V at 2.49 to 2.74 Å and 7 Ru at 2.77 to 2.86 Å", "Ru3": "1 Si at 2.43 Å, 4 V (2 at 2.53 and 2 at 2.78 Å) and 8 Ru at 2.62 to 3.05 Å", "Si": "8 Ru (2 at 2.43, 4 at 2.47 and 2 at 2.60 Å) [cube]"}, "lowest_mixture_of_other_formulas": [{"formula": "Ru2VSi", "space_group": "Fm-3m", "share_of_atoms": 0.5, "formation_energy_eV_per_atom": -0.643, "structure_is_from": "the Materials Project"}, {"formula": "V3Ru5", "space_group": "Pbam", "share_of_atoms": 0.333, "formation_energy_eV_per_atom": -0.29, "structure_is_by_analogy": true}, {"formula": "Ru", "share_of_atoms": 0.167}], "energy_above_that_mixture_meV_per_atom": -8}, "notes_on_the_results": {"notes": ["The relaxed crystal is itself among the listed phases, one from Alexandria.", "No lower state came from starting with parallel spins."]}, "run_times": {"relaxation_and_ground_state": ["The learned potential PET-OMat, first guess at the structure, which DFT may not use (16 atoms): 8 s on 4 vCPUs (Intel Xeon).", "r²SCAN single point, 2 runs (16 atoms): 20 s (168 k-points, light settings) and 23 s (48 k-points, spin-polarised) on 4 vCPUs (AMD EPYC).", "r²SCAN single point, 3 runs (16 atoms): from 10 s (168 k-points, spin-polarised, light settings) to 14 s (448 k-points) on 16 vCPUs (AMD EPYC), summing to 35 s.", "r²SCAN relaxation (16 atoms, 180 k-points, 6 steps): 11 s on 16 vCPUs (AMD EPYC).", "r²SCAN single point with band energies (16 atoms, 210 k-points, bands at 210 k-points): 19 s on 16 vCPUs (AMD EPYC).", "Together these used 21 vCPU-minutes."]}}